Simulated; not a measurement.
{"formula": "InSb3S6", "space_group": "Cmc2_1", "property": "orbital make-up of the electronic states", "method": {"name": "r²SCAN+rVV10, with Löwdin's projections of the states", "program": "our DFT code", "known_error": "In our tests on 61 crystals, our DFT code and VASP agreed within 0.05 eV on a centre and 1 point on a share nine times in ten, but another choice of orbitals often changes a share by 10 to 60% of itself, and typically moves a centre by 0.1 eV, or by 0.3 for an early metal's d and 0.7 for a metal's p."}, "notes": ["Our DFT code projects the states on free atoms' orbitals, made orthogonal by Löwdin's method, and our own script averages over energy, so counts and shares are approximate.", "A shell's centre is the mean energy of the middle 80% of its filled states, over all its element's atoms, and its marks are the means around their 10% and 90% points. Its count includes its share of the bonds, so a formally empty shell has one too.", "Energies are from the valence-band top, and states are counted down to −17 eV. A shell may have gaps between its marks, so its centre is a mean and needn't be a level. Weight in a distant band can pull a mark far out, and the centre too.", "The shares of the highest filled and the lowest empty state are means over any states that are degenerate with them. Those within 0.3 eV can differ, since a flatter band nearby can outweigh that state.", "The rest of the states lies in shells that aren't named, such as most elements' outer s, or in no orbital, as between the atoms.", "These states are calculated without spin–orbit coupling, which would split In 5p and Sb 5p.", "The remaining notes are on the crystal's structure and ground state.", "The gap in r²SCAN+rVV10 is typically 20 to 30% too narrow, by our tests."], "values": {"filled_shells": {"In 5s": {"electrons_per_atom": 1.0, "centre_eV": -6.59, "lower_mark_eV": -13.4, "upper_mark_eV": -3.7}, "In 5p": {"electrons_per_atom": 1.5, "centre_eV": null, "lower_mark_eV": null, "upper_mark_eV": -1.6}, "Sb 5s": {"electrons_per_atom": 1.9, "centre_eV": -7.88, "lower_mark_eV": -13.2, "upper_mark_eV": -0.9}, "Sb 5p": {"electrons_per_atom": 2.3, "centre_eV": null, "lower_mark_eV": null, "upper_mark_eV": -1.2}, "S 3p": {"electrons_per_atom": 4.6, "centre_eV": -2.35, "lower_mark_eV": -5.6, "upper_mark_eV": -0.5}}, "shares_within_0.3_eV_of_the_valence_band_top_percent": {"S 3p": 75, "Sb 5s": 12, "Sb 5p": 10, "In 5p": 1, "the rest": 3}, "shares_within_0.3_eV_of_the_conduction_band_bottom_percent": {"Sb 5p": 56, "S 3p": 16, "In 5p": 7, "In 5s": 3, "Sb 5s": 1, "the rest": 17}, "shares_of_the_highest_filled_state_percent": {"S 3p": 69, "Sb 5s": 15, "Sb 5p": 12, "In 5p": 1, "the rest": 3}, "shares_of_the_lowest_empty_state_percent": {"Sb 5p": 57, "S 3p": 14, "In 5p": 8, "In 5s": 1, "Sb 5s": 1, "the rest": 19}}, "structure": {"cell": {"a": 11.23, "b": 13.914, "c": 6.685}, "sites": [["In", "4a", 0, 0.2191, 0], ["Sb", "4a", 0, 0.3862, 0.4744], ["Sb", "8b", 0.1842, 0.1175, 0.3805], ["S", "4a", 0, 0.0547, 0.1574], ["S", "4a", 0, 0.2243, 0.6381], ["S", "8b", 0.1585, 0.4633, 0.6874], ["S", "8b", 0.1765, 0.2737, 0.1922]], "relaxed_in": "r²SCAN+rVV10", "starting_structure": "a calculated one from the Alexandria database"}, "ground_state": {"method": "r²SCAN+rVV10", "program": "our DFT code", "energy_above_hull_meV_per_atom": 107, "magnetic_order": "none"}, "notes_on_the_results": {"notes": ["Part of In 5p lies far down, among the s bands, which pull its lower mark down to −13.4 eV, and can pull its centre too, which comes out at −6.31 eV, so neither is given as a value.", "Part of Sb 5p lies far down, among the s bands, which pull its lower mark down to −11.8 eV, and can pull its centre too, which comes out at −4.14 eV, so neither is given as a value."]}, "run_times": {"this_property": ["Our DFT code, r²SCAN+rVV10 single point with density of states (20 atoms, 36 k-points, 441-point k-mesh for the density of states): 1.8 min on 16 vCPUs (AMD EPYC)."]}}